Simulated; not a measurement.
{"formula": "SrZnAsO", "space_group": "P-3m1", "property": "electric field gradients and quadrupole couplings", "method": {"name": "r²SCAN", "program": "dft", "known_error": "In our tests on 74 crystals, 83 quadrupole couplings of various elements lay typically 10% from the measured ones, and within 25% four times in five, though small ones can be far off."}, "notes": ["The gradients are for atoms at rest. Vzz is the tensor's principal value of largest size. A coupling is the size of eQVzz/h, for the isotope's tabulated quadrupole moment Q (Stone, IAEA, INDC(NDS)-0833, 2021).", "The remaining notes are on the crystal's structure and ground state.", "The gap of an oxide of Zn, Cd, In or tetravalent Sn in r²SCAN is often half the real one."], "values": {"sites": {"Sr": {"Vzz_1e21_V_per_m2": 4.29, "asymmetry": 0.0, "isotope": "87Sr", "quadrupole_coupling_size_MHz": 31.7, "highest_NQR_line_MHz": 5.28}, "Zn": {"Vzz_1e21_V_per_m2": 3.06, "asymmetry": 0.0, "isotope": "67Zn", "quadrupole_coupling_size_MHz": 9.02, "highest_NQR_line_MHz": 2.71}, "As": {"Vzz_1e21_V_per_m2": 21.8, "asymmetry": 0.0, "Vzz_axis": "along c (towards a neighbouring As)", "isotope": "75As", "quadrupole_coupling_size_MHz": 164, "highest_NQR_line_MHz": 81.9}, "O": {"Vzz_1e21_V_per_m2": 4.16, "asymmetry": 0.0, "isotope": "17O", "quadrupole_coupling_size_MHz": 2.57, "highest_NQR_line_MHz": 0.772}}}, "structure": {"cell": {"a": 4.259, "c": 10.001}, "sites": [["Sr", "2d", "1/3", "2/3", 0.1316], ["Zn", "2d", "1/3", "2/3", 0.6728], ["As", "2c", 0, 0, 0.3779], ["O", "2d", "1/3", "2/3", 0.8837]], "relaxed_in": "r²SCAN", "starting_structure": "a calculated one from the Alexandria database"}, "ground_state": {"method": "r²SCAN", "program": "dft", "energy_above_hull_meV_per_atom": 23, "magnetic_order": "none"}, "notes_on_the_results": {"notes": ["By Löwdin's projections, As's p orbital along the axis of Vzz holds 1.02 electrons, and the two across it 1.53 each on average. These counts move charge from anions to cations, so they compare only between sites with like neighbours, and to about 0.03 electron. In our tests such counts followed large changes of a gradient, but not always those of about 10%."]}, "run_times": {"this_property": ["r²SCAN single point with electric field gradients (8 atoms, 243 k-points): 12 s on 4 vCPUs (AMD EPYC).", "r²SCAN single point (8 atoms, 243 k-points): 9 s on 4 vCPUs (AMD EPYC).", "Together these used 84 vCPU-seconds."]}}